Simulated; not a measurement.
{"formula": "C18H15NO5", "space_group": "Cc", "property": "electric field gradients and quadrupole couplings", "method": {"name": "r²SCAN+rVV10", "program": "dft", "known_error": "In our tests on 74 crystals, 83 quadrupole couplings of various elements lay typically 10% from the measured ones, and within 25% four times in five, though small ones can be far off."}, "notes": ["The gradients are for atoms at rest. Vzz is the tensor's principal value of largest size. A coupling is the size of eQVzz/h, for the isotope's tabulated quadrupole moment Q (Stone, IAEA, INDC(NDS)-0833, 2021). A site's number counts its element's sites in the structure's order.", "Our tests had no ²H, and no ¹⁴N in a molecule. Where water or a CH₃, NH₃ or NH₄ group turns, a measured coupling is an average, and can be far smaller.", "The remaining notes are on the crystal's structure and ground state.", "In a crystal of molecules, the gap in r²SCAN+rVV10 was typically 35 to 45% narrower than by G₀W₀ in our tests."], "caution": "Some of these results are doubtful; see the notes after them.", "structure": {"cell": {"a": 12.568, "b": 12.665, "c": 9.694, "beta": 102.78}, "sites": [["C", "4a", 0, -0.0103, 0], ["C", "4a", 0.0249, 0.4805, 0.5346], ["C", "4a", 0.0353, 0.0766, 0.0861], ["C", "4a", 0.1137, 0.2944, 0.7187], ["C", "4a", 0.1163, 0.2907, 0.4593], ["C", "4a", 0.1442, 0.4618, 0.5872], ["C", "4a", 0.1657, 0.3422, 0.6027], ["C", "4a", 0.3031, -0.0099, 0.9221], ["C", "4a", 0.3134, 0.4742, 0.5125], ["C", "4a", 0.335, 0.2545, 0.1957], ["C", "4a", 0.3497, 0.3853, 0.5951], ["C", "4a", 0.361, 0.0831, 0.5169], ["C", "4a", 0.3551, 0.0782, 0.8823], ["C", "4a", 0.3898, 0.4643, 0.9637], ["C", "4a", 0.4506, 0.288, 0.2573], ["C", "4a", 0.4597, 0.3607, 0.6331], ["C", "4a", 0.4715, 0.0677, 0.5736], ["C", "4a", 0.4656, 0.0904, 0.9383], ["H", "4a", 0.0578, 0.0593, 0.4615], ["H", "4a", 0.1212, 0.0966, 0.1161], ["H", "4a", 0.1744, 0.4991, 0.691], ["H", "4a", 0.1837, 0.4283, 0.9463], ["H", "4a", 0.217, 0.0222, 0.3778], ["H", "4a", 0.282, 0.2869, 0.2603], ["H", "4a", 0.3199, 0.1521, 0.5451], ["H", "4a", 0.3122, 0.1369, 0.8095], ["H", "4a", 0.3075, 0.2824, 0.0872], ["H", "4a", 0.3274, 0.1686, 0.1967], ["H", "4a", 0.3615, 0.3956, 0.8991], ["H", "4a", 0.4609, 0.3735, 0.2589], ["H", "4a", 0.4824, 0.2567, 0.3629], ["H", "4a", 0.4852, 0.2937, 0.7014], ["H", "4a", 0.5175, 0.1236, 0.6483], ["O", "4a", 0.0165, 0.3242, 0.3905], ["O", "4a", 0.0181, 0.2524, 0.6634], ["O", "4a", 0.1578, 0.298, 0.8429], ["O", "4a", 0.1605, 0.2223, 0.4071], ["O", "4a", 0.2781, 0.3201, 0.6451], ["N", "4a", 0.2022, 0.4969, 0.481]], "relaxed_in": "r²SCAN+rVV10", "starting_structure": "a measured one from the Crystallography Open Database"}, "values": {"sites": {"C1": {"Vzz_1e21_V_per_m2": 2.69, "asymmetry": 0.11}, "C2": {"Vzz_1e21_V_per_m2": 1.6, "asymmetry": 0.82}, "C3": {"Vzz_1e21_V_per_m2": 2.43, "asymmetry": 0.14}, "C4": {"Vzz_1e21_V_per_m2": 3.19, "asymmetry": 0.79}, "C5": {"Vzz_1e21_V_per_m2": -3.59, "asymmetry": 0.75}, "C6": {"Vzz_1e21_V_per_m2": 1.8, "asymmetry": 0.72}, "C7": {"Vzz_1e21_V_per_m2": 2.99, "asymmetry": 0.33}, "C8": {"Vzz_1e21_V_per_m2": 3.17, "asymmetry": 0.1}, "C9": {"Vzz_1e21_V_per_m2": -2.24, "asymmetry": 0.34}, "C10": {"Vzz_1e21_V_per_m2": 0.85, "asymmetry": 0.21}, "C11": {"Vzz_1e21_V_per_m2": -3.33, "asymmetry": 0.93}, "C12": {"Vzz_1e21_V_per_m2": 3.09, "asymmetry": 0.13}, "C13": {"Vzz_1e21_V_per_m2": 2.47, "asymmetry": 0.28}, "C14": {"Vzz_1e21_V_per_m2": 2.02, "asymmetry": 0.42}, "C15": {"Vzz_1e21_V_per_m2": 5.78, "asymmetry": 0.12}, "C16": {"Vzz_1e21_V_per_m2": 2.38, "asymmetry": 0.3}, "C17": {"Vzz_1e21_V_per_m2": 2.96, "asymmetry": 0.22}, "C18": {"Vzz_1e21_V_per_m2": -3.83, "asymmetry": 0.76}, "H1": {"Vzz_1e21_V_per_m2": 2.88, "asymmetry": 0.07, "isotope": "2H", "quadrupole_coupling_size_MHz": 0.199, "highest_NQR_line_MHz": 0.153}, "H2": {"Vzz_1e21_V_per_m2": 2.91, "asymmetry": 0.07, "isotope": "2H", "quadrupole_coupling_size_MHz": 0.201, "highest_NQR_line_MHz": 0.154}, "H3": {"Vzz_1e21_V_per_m2": 2.5, "asymmetry": 0.02, "isotope": "2H", "quadrupole_coupling_size_MHz": 0.173, "highest_NQR_line_MHz": 0.13}, "H4": {"Vzz_1e21_V_per_m2": 3.32, "asymmetry": 0.18, "isotope": "2H", "quadrupole_coupling_size_MHz": 0.229, "highest_NQR_line_MHz": 0.182}, "H5": {"Vzz_1e21_V_per_m2": 2.88, "asymmetry": 0.05, "isotope": "2H", "quadrupole_coupling_size_MHz": 0.199, "highest_NQR_line_MHz": 0.152}, "H6": {"Vzz_1e21_V_per_m2": 2.8, "asymmetry": 0.03, "isotope": "2H", "quadrupole_coupling_size_MHz": 0.194, "highest_NQR_line_MHz": 0.147}, "H7": {"Vzz_1e21_V_per_m2": 2.85, "asymmetry": 0.05, "isotope": "2H", "quadrupole_coupling_size_MHz": 0.197, "highest_NQR_line_MHz": 0.15}, "H8": {"Vzz_1e21_V_per_m2": 2.88, "asymmetry": 0.07, "isotope": "2H", "quadrupole_coupling_size_MHz": 0.199, "highest_NQR_line_MHz": 0.153}, "H9": {"Vzz_1e21_V_per_m2": 2.8, "asymmetry": 0.02, "isotope": "2H", "quadrupole_coupling_size_MHz": 0.194, "highest_NQR_line_MHz": 0.146}, "H10": {"Vzz_1e21_V_per_m2": 2.79, "asymmetry": 0.04, "isotope": "2H", "quadrupole_coupling_size_MHz": 0.193, "highest_NQR_line_MHz": 0.146}, "H11": {"Vzz_1e21_V_per_m2": 2.83, "asymmetry": 0.08, "isotope": "2H", "quadrupole_coupling_size_MHz": 0.195, "highest_NQR_line_MHz": 0.15}, "H12": {"Vzz_1e21_V_per_m2": 2.68, "asymmetry": 0.08, "isotope": "2H", "quadrupole_coupling_size_MHz": 0.185, "highest_NQR_line_MHz": 0.143}, "H13": {"Vzz_1e21_V_per_m2": 2.69, "asymmetry": 0.08, "isotope": "2H", "quadrupole_coupling_size_MHz": 0.186, "highest_NQR_line_MHz": 0.143}, "H14": {"Vzz_1e21_V_per_m2": 2.9, "asymmetry": 0.06, "isotope": "2H", "quadrupole_coupling_size_MHz": 0.2, "highest_NQR_line_MHz": 0.153}, "H15": {"Vzz_1e21_V_per_m2": 2.87, "asymmetry": 0.07, "isotope": "2H", "quadrupole_coupling_size_MHz": 0.198, "highest_NQR_line_MHz": 0.152}, "O1": {"Vzz_1e21_V_per_m2": 15.7, "asymmetry": 0.32, "isotope": "17O", "quadrupole_coupling_size_MHz": 9.71, "highest_NQR_line_MHz": 2.86}, "O2": {"Vzz_1e21_V_per_m2": 14.6, "asymmetry": 0.19, "isotope": "17O", "quadrupole_coupling_size_MHz": 9.06, "highest_NQR_line_MHz": 2.7}, "O3": {"Vzz_1e21_V_per_m2": -14.4, "asymmetry": 0.04, "isotope": "17O", "quadrupole_coupling_size_MHz": 8.91, "highest_NQR_line_MHz": 2.67}, "O4": {"Vzz_1e21_V_per_m2": -15.3, "asymmetry": 0.16, "isotope": "17O", "quadrupole_coupling_size_MHz": 9.48, "highest_NQR_line_MHz": 2.83}, "O5": {"Vzz_1e21_V_per_m2": 18.3, "asymmetry": 0.8, "isotope": "17O", "quadrupole_coupling_size_MHz": 11.4, "highest_NQR_line_MHz": 3.1}, "N": {"Vzz_1e21_V_per_m2": -9.89, "asymmetry": 0.26, "Vzz_axis": "at 73° to the line to its nearest atom, an H", "isotope": "14N", "quadrupole_coupling_size_MHz": 4.89, "highest_NQR_line_MHz": 3.98}}}, "ground_state": {"method": "r²SCAN+rVV10", "program": "dft", "energy_above_hull_meV_per_atom": 234, "magnetic_order": "none"}, "notes_on_the_results": {"notes": ["By Löwdin's projections, N's p orbital along the axis of Vzz holds 1.70 electrons, and the two across it 1.20 each on average. These counts move charge from anions to cations, so they compare only between sites with like neighbours, and to about 0.03 electron. In our tests such counts followed large changes of a gradient, but not always those of about 10%.", "Where the asymmetry is near 1, Vzz's sign and axis say little.", "The remaining notes are on the crystal's structure and ground state.", "Its volume ends 7% smaller than in the measured structure from which it began. The calculation leaves out thermal and zero-point expansion."]}, "run_times": {"this_property": ["r²SCAN+rVV10 single point with electric field gradients (78 atoms, 54 k-points): 40 s on 16 vCPUs (Intel Xeon).", "r²SCAN+rVV10 single point (78 atoms, 54 k-points): 35 s on 16 vCPUs (AMD EPYC).", "Together these used 20 vCPU-minutes."]}}